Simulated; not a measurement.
{"formula": "TaRhGa", "space_group": "P-6m2", "property": "optical response and colour of a metal", "method": {"name": "r²SCAN", "program": "dft", "known_error": "In our tests on 21 metals, its reflectance near 633 nm missed the measured one by 4 percentage points in the median, but by 19 to 28 in copper, TiN and AuAl₂, and in an earlier test by 38 in VN."}, "notes": ["The spectrum is that of independent particles, without local fields or spin–orbit coupling. The free electrons' damping isn't calculated, but taken as 0.1 eV. The transitions between bands are smeared by 0.1 eV, and their lifetimes, which would smooth peaks and dips, are left out.", "A reflectance is a flat surface's at normal incidence, and the colour is that of its mirror reflection in daylight. They and ε are means over polarisations. The film is free-standing and has that mean ε, and the sunlight is AM1.5G. The sphere is far smaller than the wavelength, and a value for a range is a mean over photon energy.", "The lowest plasmon is taken as the first energy at which ε₁ rises through zero with an ε₂ under 2, or under 5 if that zero is sharp. The strongest peak of energy loss can lie far higher. Over 8 eV ε₁ often grazes zero, so the plasmon can be many eV wide, and another zero could have counted. Its energy hasn't been tested against measurement."], "caution": "The crystal's structure or ground state is in some doubt; see the notes after the results.", "values": {"unscreened_plasma_energy_of_free_electrons_eV": 5.77, "least_unscreened_plasma_energy_over_polarisations_eV": 4.81, "polarisation_of_plasmon_and_onset": "along c", "lowest_plasmon_eV": 14.1, "interband_onset_eV": null, "reflectance_percent": {"450 nm": 57, "550 nm": 55, "633 nm": 55, "650 nm": 55}, "permittivity_at_633_nm": {"ε1": 11, "ε2": 19}, "interband_ε2": {"0.5 eV": 17, "0.75 eV": 4.3, "1 eV": 6.8, "1.25 eV": 11, "1.5 eV": 18, "2 eV": 19, "3 eV": 19, "5 eV": 14}, "colour_CIELAB": {"L*": 79, "a*": 0, "b*": -1, "C*": 1}, "sunlight_absorbed_by_an_opaque_piece_percent": 45, "daylight_through_a_10_nm_film_percent": 17, "width_of_hyperbolic_range_eV": 0.0, "absorption_of_a_small_sphere_in_water_um2_per_um3": {"400 to 700 nm": 10, "700 to 1350 nm": 5.1}, "mean_interband_ε2_from_800_to_2500_nm": 9.8}, "structure": {"cell": {"a": 4.315, "c": 2.823}, "sites": [["Ta", "1a", 0, 0, 0], ["Rh", "1d", "1/3", "2/3", 0.5], ["Ga", "1f", "2/3", "1/3", 0.5]], "relaxed_in": "r²SCAN", "starting_structure": "a calculated one from the Alexandria database"}, "ground_state": {"method": "r²SCAN", "program": "dft", "energy_above_hull_meV_per_atom": 60, "magnetic_order": "none"}, "notes_on_the_results": {"notes": ["The free electrons' plasma energy is 5.77 eV (4.8 across c and 7.3 along c). The plasmon is given for light polarised along c, where the crystal conducts best. That polarisation's ε₁ first rises through zero at 1.20 eV, but with an ε₂ of 16 that is too damped to count as a plasmon. The lowest zero that is sharp, or has little loss, is the plasmon at 14.10 eV.", "Up to 8 eV, the mean ε₂ of the transitions between bands has a local peak of 29 at 2.4 eV. For light polarised along c, the ε₂ of the transitions between bands is already over 1 at 0.3 eV, the lowest energy that is looked at, so no onset is given. A clear window, in which it stays under 1 just above the plasmon, is looked for only where the plasmon lies under 5 eV.", "At 633 nm, by axis, ε is 22 + 18i across c and −11 + 22i along c. Depending on the polarisation, it reflects 49% across c and 67% along c, a contrast of 17 points by the unrounded values.", "Between 0.5 and 5 eV, a small sphere of it in water absorbs with its most prominent peak at 4.48 eV, where its cross-section for each volume is 40 μm² per μm³ and ε is −0.02 + 7.0i. The sphere's plasmon needs ε₁ near −3.5 and a small ε₂.", "From 1.47 eV to 2.40 eV, ε₁ is negative for one polarisation and positive for another, and that is the widest of several such stretches. But to count as hyperbolic it has to be larger in size than ε₂ in both, and no such range is 0.05 eV wide. Within that stretch it comes nearest at 2.00 eV, where ε is 23 + 19i across c and −10 + 19i along c.", "The remaining notes are on the crystal's structure and ground state.", "Another structure of this formula, one from OQMD in space group P-62m, lies 32 meV per atom below the crystal."]}, "run_times": {"this_property": ["r²SCAN single point with independent-particle optics (3 atoms, 1,500 k-points, 47 bands, k·p interpolation between the k-points): 28 s on 4 vCPUs (Intel Xeon)."]}}